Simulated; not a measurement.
{"formula": "SrSbS2F", "space_group": "P4/nmm", "property": "Bader charges", "method": {"name": "r²SCAN+rVV10, with Bader's analysis of the density", "program": "our DFT code", "known_error": "In our tests on over 100 crystals, our DFT code's and VASP's mean charges of an element differed by 0.01 e in the median, and by about 0.3 e at most, in perchlorates, where our DFT code's match a calculation with all the electrons."}, "notes": ["Sites are numbered by element in the order of the structure's list, and are given only where an element's atoms differ by 0.05 e or more.", "A Bader charge is not an oxidation state: in a salt it's usually smaller, and in an alloy it also counts how the atoms share the space.", "Our own script averages the atoms' charges, and gives any maximum of the density on a bond between two like atoms of a non-metal or metalloid to those atoms.", "The values leave out spin–orbit coupling."], "caution": "The crystal's structure or ground state is in some doubt; see the notes after the results.", "values": {"mean_charges_e": {"Sr": 1.63, "Sb": 1.26, "S": -1.02, "F": -0.85}, "charges_of_unlike_sites_e": {"S1": -0.91, "S2": -1.13}, "mean_basin_volumes_Å3": {"Sr": 16.6, "Sb": 22.0, "S": 28.3, "F": 13.2}}, "structure": {"origin_choice": 2, "cell": {"a": 3.967, "c": 13.76}, "sites": [["Sr", "2c", 0.25, 0.25, 0.1061], ["Sb", "2c", 0.25, 0.25, 0.6329], ["S", "2c", 0.25, 0.25, 0.3824], ["S", "2c", 0.25, 0.25, 0.8059], ["F", "2a", 0.75, 0.25, 0]], "relaxed_in": "r²SCAN+rVV10", "starting_structure": "a calculated one from the Open Quantum Materials Database"}, "ground_state": {"method": "r²SCAN+rVV10", "program": "our DFT code", "energy_above_hull_meV_per_atom": 38, "magnetic_order": "none"}, "notes_on_the_results": {"notes": ["The remaining notes are on the crystal's structure and ground state.", "The crystal lies 38 meV per atom above another structure of this formula, one from OQMD in space group P-1.", "In r²SCAN+rVV10, a gap as narrow as this crystal's is often half the real one, or less."]}, "run_times": {"this_property": ["Our DFT code, r²SCAN+rVV10 single point with Bader charges (10 atoms, 196 k-points): 17 s on 4 vCPUs (AMD EPYC)."]}}